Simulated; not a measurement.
{"material": "amorphous La₆₁Si₂₀Hf₁₄Ta₅ oxide", "nominal_atomic_percent": {"Hf": 5.15, "La": 22.43, "O": 63.24, "Si": 7.35, "Ta": 1.84}, "how_its_cells_were_made": "The learned potential PET-MAD-S 1.6 cooled 6 melts of about 99 atoms (starting temperature 3600 to 3900 K) at 78 to 86 K/ps, with its pressure corrected to DFT's, to 45% of their starting temperature, and then to 300 K in a few ps. VASP, in r²SCAN+rVV10 without spin, then relaxed each glass's atoms and volume at 0 K. Springs kept the hot anions from pairing. So fast a quench leaves more disorder than a real glass has, and the composition may really crystallise or unmix.", "cell": "Number 5 of 6. One cell's values scatter about the glass's.", "atoms_in_the_cell": {"Hf": 5, "La": 22, "O": 62, "Si": 7, "Ta": 2}, "structure": {"method": "A learned potential's quench, last relaxed in r²SCAN+rVV10 by our DFT code.", "cubic_cell_side_angstrom": 11.424, "positions_angstrom": {"Hf": [[2.53, 6.62, 0.48], [10.44, 9.19, 5.18], [10.94, 6.76, 2.77], [4.04, 1.5, 7.53], [5.65, 8.84, 0.01]], "La": [[10.99, 5.74, 6.25], [10.89, 1.68, 6.38], [4.78, 9.2, 7.78], [2.16, 10.52, 10.29], [5.11, 3.95, 2.25], [5.41, 0.83, 10.45], [8.04, 4.57, 4.27], [8.41, 2.92, 0.41], [0.02, 11.27, 1.66], [5.24, 4.6, 10.06], [7.85, 11.1, 7.31], [3.03, 0.94, 3.79], [4.89, 5.14, 6.34], [1.33, 3.96, 8.96], [7.84, 7.21, 8.0], [11.28, 3.19, 3.19], [8.26, 6.36, 0.16], [8.34, 3.69, 8.04], [10.95, 8.48, 9.07], [2.54, 8.01, 5.15], [8.55, 0.63, 3.67], [6.21, 8.07, 4.43]], "O": [[4.66, 7.48, 5.98], [3.17, 3.45, 4.19], [5.55, 0.11, 7.97], [8.87, 10.56, 1.2], [10.35, 5.28, 3.95], [10.82, 3.79, 7.65], [1.94, 7.84, 10.21], [4.87, 10.45, 1.36], [2.98, 3.43, 6.92], [5.99, 2.71, 0.25], [2.64, 8.05, 7.68], [9.02, 1.61, 7.62], [7.11, 8.15, 1.51], [1.18, 3.4, 1.14], [9.04, 7.79, 3.91], [3.45, 2.14, 1.71], [10.79, 10.41, 10.77], [5.96, 5.65, 4.23], [7.44, 9.94, 3.54], [2.27, 10.28, 2.09], [7.76, 4.47, 10.23], [9.52, 2.56, 4.66], [6.66, 3.33, 6.05], [6.25, 5.5, 8.05], [10.12, 8.1, 6.86], [4.1, 8.99, 3.54], [6.94, 10.26, 10.84], [1.91, 0.93, 6.53], [7.07, 0.72, 5.42], [10.8, 3.49, 10.6], [1.41, 6.7, 2.08], [6.9, 8.91, 6.67], [4.4, 9.69, 10.08], [9.64, 10.97, 5.69], [0.77, 3.55, 5.37], [0.82, 6.31, 8.31], [6.34, 7.34, 10.33], [4.66, 1.59, 5.52], [3.75, 8.23, 1.0], [8.31, 1.03, 10.26], [9.42, 6.96, 9.67], [3.27, 5.78, 9.11], [0.88, 9.96, 5.61], [7.54, 4.63, 1.84], [1.11, 5.42, 10.98], [0.25, 7.62, 4.46], [0.86, 1.1, 3.52], [10.54, 5.03, 1.36], [5.15, 2.68, 8.67], [3.23, 0.68, 9.15], [9.89, 7.79, 1.38], [4.06, 5.43, 0.71], [2.38, 5.6, 5.6], [8.69, 5.49, 6.47], [10.23, 10.0, 3.25], [8.84, 9.69, 9.08], [3.3, 10.26, 6.35], [2.96, 3.1, 10.62], [1.61, 0.98, 0.19], [6.47, 2.43, 3.61], [9.9, 1.71, 1.91], [1.08, 10.41, 8.18]], "Si": [[2.38, 2.38, 0.51], [6.19, 2.04, 5.18], [0.12, 4.37, 0.27], [1.78, 10.74, 6.75], [2.24, 6.98, 8.79], [3.71, 9.54, 2.05], [2.32, 3.96, 5.47]], "Ta": [[8.84, 10.73, 10.67], [8.63, 9.01, 2.4]]}}, "density": {"method": "The volume that VASP's r²SCAN+rVV10 gave after the learned potential's quench.", "known_error": "It was 4% from the measured density (root mean square) in 45 oxide glasses and dense films.", "g_per_cm3": 6.12}, "thermal_conductivity": {"method": "Calculated by the harmonic theory of Allen and Feldman, in r²SCAN+rVV10 without spin, by our plane-wave PAW DFT code. That relaxed the cell's atoms again at its volume, to 0.003 eV/Å, and found its force constants by perturbation theory, at 500 eV and Γ. They were interpolated to 4×4×4 wavevectors, with the long-ranged forces of the Born charges. A mode's diffusivity sums its couplings to the others by the heat flux, and we gave that sum's delta function a Gaussian's standard deviation of 0.96 meV, which is four spacings of the lower half of the modes. The modes have Bose–Einstein statistics, and the structure is frozen at every temperature. Anharmonicity, the long free paths of sound waves, any electrons' heat and a film's interfaces are left out.", "known_error": "It usually reads low, and it failed its check on films. For about 55 bulk oxide glasses at room temperature, it gave a median 0.8 of the measured value, and 0.65 to 1.1 for eight in ten. About a quarter of those were measured as diffusivities, which we multiplied by our own heat capacities. For 19 oxide and nitride films the median was 0.8 too, but that range was 0.5 to 1.6, and it predicted the changes between one laboratory's films no better than assuming none. In–Zn and In–Ga–Zn oxides read 0.45 to 0.75, and no oxide of Hf or Zr could be checked. Other temperatures are nearly unchecked, and the cold values can be much lower still, as Si₃N₄'s was at 100 K.", "cautions": ["Some of these results are doubtful; see the notes after them."], "at_300_k_w_per_m_k": 0.669, "along_x_y_and_z_at_300_k_w_per_m_k": [0.69, 0.652, 0.663], "by_temperature_w_per_m_k": {"100 K": 0.391, "150 K": 0.506, "200 K": 0.583, "250 K": 0.634, "300 K": 0.669, "400 K": 0.711, "500 K": 0.734, "600 K": 0.748}, "notes_on_the_results": {"cautions": ["In this cell, the Bragg reflections are near or over our limit for a glass, so there may be some crystalline order.", "In this cell, some interpolated modes away from Γ are imaginary, and are left out."]}}, "dielectric_response": {"method": "Perturbation theory in r²SCAN+rVV10 by our DFT code, on a shifted 2×2×2 mesh, with the ions' part from the harmonic modes at Γ. One soft mode can dominate that part in a cell.", "known_error": "These weren't themselves checked against measurements. In 356 oxide cells both constants were a median 2% above those of a method in VASP, whose static constant erred by about 25% against measured oxides. That one was 1.6 to 1.8 times too high for five of nine films with much La or Zr, and only 0.4 to 0.6 of the four highest measured constants, those of Nb₂O₅, SrTa₂O₆, LaLuO₃ and a bismuth borate.", "electronic_dielectric_constant": 3.84, "static_dielectric_constant": 20.2, "mean_born_charges_e": {"Hf": 4.86, "La": 4.09, "O": -2.38, "Si": 3.19, "Ta": 5.4}}, "run_times": ["r²SCAN+rVV10 relaxation, perturbation theory with a field and Allen–Feldman sums in our DFT code (98 atoms): 772 s on 16 vCPUs (AMD EPYC)."]}